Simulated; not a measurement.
{"formula": "UIn3", "space_group": "Pm-3m", "property": "plasma frequency and Fermi velocity", "method": {"name": "r²SCAN", "program": "The DFT code and BoltzTraP2 26.3.1", "known_error": "In our tests on 28 metals, its plasma frequencies missed the measured ones by 13% in the median and were mostly too high, most of all in the magnets Fe and FeSn, at 1.7 and 2.6 times the measured."}, "notes": ["BoltzTraP2 interpolated the bands from 1661 irreducible k-points. The sums over the Fermi surface are at 300 K, without spin–orbit coupling. The plasma frequency is Drude's, unscreened. All electrons are taken to have one mean free path λ, which isn't calculated. Correlations that make electrons heavier are left out.", "In reality an actinide's 5f bands are much changed by spin–orbit coupling and by correlation, which are left out, so these figures are only a rough guide wherever those bands reach the Fermi level.", "These are the figures of the magnetic order that is given, and can change much with that order.", "The remaining notes are on the crystal's structure and ground state.", "A partly filled 5f shell has several states in r²SCAN, and a calculation can end in one that is up to 0.1 eV per atom above the lowest, with another gap and another ranking of the magnetic orders. In our tests, r²SCAN's volumes for metals with moments on uranium ran from 4% too small to 7% too large.", "DFT can miss strong correlation in the 5f bands of uranium, so the real states at the Fermi level may be quite different.", "r²SCAN can give a metal moments that are too large, or that the real one lacks, and can choose the wrong order."], "caution": "The crystal's structure or ground state is in some doubt; see the notes after the results.", "values": {"plasma_frequency_eV": 4.86, "rms_fermi_velocity_1e5_m_per_s": 7.33, "resistivity_times_mean_free_path_1e-16_ohm_m2": 16.5}, "structure": {"cell": {"a": 4.63}, "sites": [["U", "1a", 0, 0, 0], ["In", "3c", 0, 0.5, 0.5]], "relaxed_in": "r²SCAN", "starting_structure": "a measured one from the Crystallography Open Database"}, "ground_state": {"method": "r²SCAN", "program": "dft", "energy_above_hull_meV_per_atom": 0, "magnetic_order": "antiferromagnetic"}, "notes_on_the_results": {"notes": ["On their own k-mesh, these sums have 0.42 states per eV and atom at the Fermi level.", "The remaining notes are on the crystal's structure and ground state.", "The ground state's moments on uranium are the spins alone, without the orbital moments that spin–orbit coupling brings. The real moments on uranium, and their order, may be quite different, and in many such metals they vanish."]}, "run_times": {"this_property": ["r²SCAN single point with band energies (8 atoms, 432 k-points, bands at 20 k-points, spin-polarised): 17 s on 4 vCPUs (AMD EPYC).", "r²SCAN single point with band energies, 11 runs (8 atoms, 432 k-points, spin-polarised): from 11 s (bands at 45 k-points) to 53 s (bands at 831 k-points) on 16 vCPUs (AMD EPYC), summing to 5.6 min.", "BoltzTraP2, band interpolation and Boltzmann transport, 6 runs (8 atoms, 10 bands): from 8 s (20 irreducible k-points) to 49 s (1,661 irreducible k-points) on 4 vCPUs (AMD EPYC), summing to 2.0 min.", "Together these used 98 vCPU-minutes."]}}